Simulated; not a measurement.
{"formula": "CaSO4·2H2O", "space_group": "C2/c", "property": "Seebeck coefficient against doping and temperature", "of": {"carriers": "holes"}, "method": {"name": "Boltzmann equation at a constant relaxation time, on HSE06's bands with spin–orbit coupling", "program": "The DFT code and BoltzTraP2 26.3.1", "known_error": "In our only tests with gaps over 1 eV in r²SCAN, on three oxides and TiCoSb, whose gaps reach 2.2 eV, it fell short of all 14 measured coefficients, typically by a third. Our tests had bands that were fitted to HSE06's levels at fewer k-points."}, "notes": ["Each mass is that of one parabolic band with as many holes and the same conductivity or Seebeck coefficient.", "The values without an axis are for grains of all orientations side by side. In so low a symmetry the axes are the conductivity's principal ones, which are found anew at each doping and temperature.", "While one sign of carrier conducts, the coefficient depends on how the relaxation time changes with energy, and not on its length. The second set of values has scattering in proportion to the density of states, which in doped crystals missed measurements by more, nearly always falling short, and sometimes had the wrong sign.", "Doping only moves the Fermi level in the static crystal's bands, which is crude at 10²¹ per cm³. Phonon drag and polarons are left out, and whether the crystal can be so doped or so heated isn't calculated.", "The remaining notes are on the crystal's structure and ground state.", "The gap in r²SCAN+rVV10 is typically 20 to 30% too narrow, by our tests."], "caution": "Some of these results are doubtful; see the notes after them.", "values": {"net_doping_per_cm3": [1e+18, 1e+19, 1e+20, 1e+21], "seebeck_coefficient_microvolt_per_K": {"300 K": [814, 616, 417, 219], "600 K": [874, 676, 477, 279], "900 K": [910, 711, 513, 315]}, "seebeck_coefficient_with_scattering_by_density_of_states_microvolt_per_K": {"300 K": [798, 600, 402, 204], "600 K": [864, 666, 468, 270], "900 K": [912, 714, 516, 319]}, "seebeck_coefficient_by_axis_microvolt_per_K": {"best conducting": {"300 K": [801, 603, 404, 205], "600 K": [863, 665, 466, 269], "900 K": [898, 700, 502, 304]}, "second": {"300 K": [851, 652, 454, 253], "600 K": [893, 695, 496, 297], "900 K": [928, 729, 531, 332]}, "third": {"300 K": [820, 621, 423, 227], "600 K": [886, 688, 489, 292], "900 K": [920, 722, 523, 325]}}, "conductivity_over_relaxation_time_1e18_per_ohm_m_s": {"300 K": [0.0021, 0.021, 0.21, 2.0], "600 K": [0.0014, 0.014, 0.14, 1.3], "900 K": [0.001, 0.01, 0.1, 1.0]}, "conductivity_over_relaxation_time_by_axis_1e18_per_ohm_m_s": {"best conducting": {"300 K": [0.0043, 0.043, 0.42, 3.9], "600 K": [0.0025, 0.025, 0.25, 2.4], "900 K": [0.0018, 0.018, 0.18, 1.8]}, "second": {"300 K": [0.0014, 0.014, 0.14, 1.4], "600 K": [0.0011, 0.011, 0.11, 1.1], "900 K": [0.00092, 0.0092, 0.092, 0.9]}, "third": {"300 K": [0.00069, 0.0069, 0.069, 0.65], "600 K": [0.00048, 0.0048, 0.048, 0.47], "900 K": [0.00039, 0.0039, 0.039, 0.38]}}, "fermi_level_below_the_valence_band_top_eV": {"300 K": [-0.2, -0.14, -0.08, -0.02], "600 K": [-0.44, -0.32, -0.21, -0.08], "900 K": [-0.7, -0.52, -0.35, -0.16]}, "conductivity_mass_in_electron_masses": {"300 K": [13, 13, 13, 14], "600 K": [21, 21, 21, 22], "900 K": [27, 27, 27, 28]}, "seebeck_mass_in_electron_masses": {"300 K": [12, 12, 12, 11], "600 K": [9.5, 9.5, 9.5, 9.3], "900 K": [8.4, 8.4, 8.4, 8.2]}, "highest_power_factor_over_relaxation_time_1e10_W_per_m_K2_s": {"300 K": 9.4, "600 K": 10, "900 K": 10}, "doping_at_that_power_factor_per_cm3": {"300 K": 1e+21, "600 K": 1e+21, "900 K": 1e+21}, "seebeck_coefficient_at_that_power_factor_microvolt_per_K": {"300 K": 219, "600 K": 279, "900 K": 315}, "gap_of_these_bands_eV": 7.88}, "structure": {"cell": {"a": 6.224, "b": 15.019, "c": 5.647, "beta": 115.06}, "sites": [["Ca", "4e", 0, 0.1681, 0.25], ["H", "8f", 0.2366, 0.4133, 0.244], ["H", "8f", 0.2492, 0.0024, 0.5886], ["S", "4e", 0, 0.6731, 0.25], ["O", "8f", 0.0866, 0.2712, 0.5929], ["O", "8f", 0.2036, 0.3827, 0.9205], ["O", "8f", 0.2195, 0.0662, 0.5775]], "relaxed_in": "r²SCAN+rVV10", "starting_structure": "a measured one from the Crystallography Open Database"}, "ground_state": {"method": "r²SCAN+rVV10", "program": "dft", "energy_above_hull_meV_per_atom": 2, "magnetic_order": "none"}, "notes_on_the_results": {"notes": ["The holes are so heavy that they may hop rather than move in bands, which the calculation assumes.", "HSE06's levels were calculated at every k-point. A rough fit to them, from r²SCAN's bands, served only to choose the first of those k-points.", "The bands have a gap of 7.88 eV, against a gap of 6.66 eV in r²SCAN with spin–orbit coupling.", "Within 0.3 eV of their top, the valence bands have maxima at the zone-boundary point k = (0, 1, 0) (one valley), at the zone-boundary point k = (0.5, 0.5, −0.5) (one valley, 0.01 eV lower), at a point near k = (0.19, 0, −0.19) (2 valleys, 0.09 eV lower), at the zone-boundary point k = (0.5, 0.5, 0) (one valley, 0.15 eV lower) and further off at other points. Here k is in the reciprocal axes of the conventional cell. Valleys with a barrier of under 15 meV between them count as one. Where two bands cross, the interpolation can make the crossing look like a valley.", "The sums count the calculated bands' states within 1.2 eV of the band edges, with BoltzTraP2's limit on the Fermi function's argument (fd._FD_XMAX) set to 60. For the second set, our script finds the mean squared velocity at each energy in bins of 0.005 meV, on up to eight randomly shifted k-meshes.", "BoltzTraP2 interpolated the bands from 131 k-points that symmetry leaves distinct, and misses further points near the edges by about 1 meV. As a check, the sums were repeated with those further points in the interpolation, with other random shifts. That changes the given tables of Seebeck coefficients and conductivities by 1% or less, with a coefficient's size taken as at least 86 μV/K and at most 500.", "The highest power factor is sought among the dopings of 10¹⁷ to 10²¹ per cm³ that give the coefficient the carriers' own sign, and leave the Fermi level within 0.5 eV of the gap. At 300, 600 and 900 K it is still rising at one of those limits.", "The remaining notes are on the crystal's structure and ground state.", "Learned potentials relaxed some other structures of this formula and put them higher, and DFT didn't calculate them, so one may still be lower."]}, "run_times": {"this_property": ["r²SCAN single point (24 atoms, 40 k-points): 8 s on 4 vCPUs (AMD EPYC).", "r²SCAN single point (24 atoms, 192 k-points): 7 s on 16 vCPUs (AMD EPYC).", "r²SCAN single point with band energies, 2 runs (24 atoms, 40 k-points): 7 s (bands at 29 k-points) and 8 s (bands at 97 k-points) on 16 vCPUs (AMD EPYC).", "r²SCAN+SOC single point with band energies, 4 runs (24 atoms, 40 k-points): from 20 s (bands at 9 k-points) to 42 s (bands at 70 k-points) on 16 vCPUs (Intel Xeon), summing to 2.1 min.", "Gaussian-process model of a hybrid's correction to the bands, 4 runs: 1 to 2 s each on 4 vCPUs (AMD EPYC), summing to 7 s.", "HSE06+SOC single point with band energies, 3 runs (24 atoms, 20 k-points, light settings): from 62 s (bands at 12 k-points) to 2.4 min (bands at 18 k-points) on 16 vCPUs, summing to 5.7 min.", "HSE06+SOC single point with band energies, 2 runs (24 atoms, 20 k-points, light settings): 7.4 min (bands at 80 k-points) and 9.7 min (bands at 79 k-points) on 16 vCPUs (Intel Xeon).", "BoltzTraP2, band interpolation and Boltzmann transport, 2 runs (24 atoms, 11 bands): 34 s (159 irreducible k-points) and 35 s (131 irreducible k-points) on 4 vCPUs (AMD EPYC).", "BoltzTraP2, band interpolation and search for valleys (24 atoms, 11 bands, 131 irreducible k-points): 6 s on 4 vCPUs (AMD EPYC).", "Together these used 6.8 vCPU-hours."]}}